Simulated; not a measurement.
{"molecule": "TiCl2I", "what": "How dichloroiodotitanium ionises, takes up an electron and breaks into ions, in the gas", "formula": "Cl2ITi", "about": "Each species is calculated as one molecule in vacuum, in its lowest form found. Molecules are chosen to fill series, and some have never been made.", "series": ["The ions of MCl2I, in the gas", "The ions of TiCl2X, in the gas", "The ions of TiClₙI, in the gas", "The ions of TiCl₃₋ₙIₙ, in the gas", "Ions by the loss of Cl from MCl2I, in the gas", "Ions by the loss of Cl from TiCl2X, in the gas", "Ions by the loss of Cl from TiClₙI, in the gas", "Ions by the loss of I from MCl2I, in the gas", "Ions by the loss of X from TiCl2X, in the gas", "Ions by the loss of I from TiClₙI, in the gas"], "method": {"program": "PySCF 2.15.1, with density fitting. Our own code converges most of its orbitals, by direct minimisation, moves the atoms, and does some of its sums in a faster order.", "structures": "Relaxed in ωB97X-D3(BJ) and def2-TZVP (def2-SVP on C and H past 12 atoms), with core potentials beyond Kr, and with diffuse s and p functions for an anion. Differences of its forces gave the harmonic vibrations. Hirshfeld's charges and spins rest on spherical, spin-restricted Hartree–Fock atoms in their ground configurations, with fractional fillings.", "search": "A neutral's shapes, conformers and spins were searched with the learned potential OrbMol-v2, and then with DFT. Each ion was relaxed in its likely spins, first in def2-SVP, from the neutral's structure, from forms that the potential proposed and, with up to 8 atoms, from stretched and bent ones. It's the lowest form that any start reached, even if its bonds changed. Other isomers weren't searched for, and may lie lower.", "energies": "Differences of single points on those structures, with all electrons and scalar relativity (X2C), in x2c-TZVPPall with diffuse s, p and d functions (on H, x2c-TZVPall with a diffuse s). Each electronic state is the lowest found in ωB97X-D3(BJ), and the other methods start from it. Open shells are unrestricted, and so is a singlet where that was found to lower it. The main method is ωB97M-V, whose VV10 term is added after convergence, and B2GP-PLYP is a double hybrid. Each species has the spin that is lowest in ωB97M-V, unless all three other functionals put another lower. PBE0, and r²SCAN more so, tend to spread a hole or an extra electron too widely, which makes such ions too stable. An anion counts only if it holds its electron, in ωB97M-V and at its own structure, since the energy of one that doesn't depends on the basis.", "CCSD(T)": "On BHandHLYP's determinant of the same state, in x2c-QZVPPall with diffuse s to f functions (on H, x2c-TZVPPall with diffuse s and p). The empty orbitals are cut to the natural ones with fillings over about 10⁻⁴, and MP2 adds the rest. The valence is correlated, with the outer core of groups 1 to 12 and the filled d shell of groups 13 and 14. It isn't extrapolated to a complete basis.", "shared_terms": "Every method's value includes the same spin–orbit shift, from two-component X2C with Boettger's screening, in a split-valence basis, with 30% exact and 70% non-collinear Slater exchange, whose spin part is scaled where a transition metal's spin would otherwise change. In tests that scaling itself lowered a state by up to 0.14 eV (2% of an ionisation energy), and which states had it isn't recorded. The shift can also miss much of a degenerate level's lowering, which matters most in small radicals of heavy metals. Adiabatic values and thresholds are for 0 K, with the same unscaled zero-point energies. Vertical ones have none. An affinity is positive where the anion lies below the neutral.", "neutrals_whose_search_was_refined_in_PBE0-D3(BJ)_in_dft": ["TiCl2I", "TiCl2"]}, "checks_against_measurements": ["On 24 measured vertical ionisation energies of transition metals' compounds (d⁰ and d¹⁰ halides and oxides, metallocenes and two carbonyls), ωB97M-V is off by a mean of 0.22 eV (2.3%), which passes the limit of 5% that was set beforehand, as do its trends. Its mean signed error is -0.7%, and its largest is 0.64 eV. Its differences between related molecules are 32% off, and 27 of the 30 that are clearly not zero have the right sign. The other methods' mean errors are PBE0-D3(BJ) 3.5% on 24, r²SCAN-D4 4.2% on 24, B2GP-PLYP-D3(BJ) 4.2% on 24, CCSD(T) 1.6% on 16.", "On 23 measured adiabatic ionisation energies of transition metals' compounds (small oxides, carbonyls, Cp compounds and three monofluorides), ωB97M-V is off by a mean of 0.22 eV (2.9%), which passes the limit of 5% that was set beforehand, as do its trends. It had no case like this one, so this counts as unchecked.", "On 36 measured adiabatic electron affinities of transition metals' compounds (mostly oxides and carbonyls, with only two halides), ωB97M-V is off by a mean of 0.20 eV (9.8%), which passes the limit of 12% that was set beforehand, as do its trends. It had no case like this one, so this counts as unchecked.", "On 14 measured vertical detachment energies (two thirds of them of metal halides' closed-shell anions), ωB97M-V is off by a mean of 0.13 eV (2.7%), but that is too few to judge. It gave no value for 1 more. Its mean signed error is -2.0%, and its largest is 0.22 eV. Its differences between related molecules are 17% off, and 5 of the 5 that are clearly not zero have the right sign. The other methods' mean errors are PBE0-D3(BJ) 11.1% on 14, r²SCAN-D4 15.0% on 14, B2GP-PLYP-D3(BJ) 5.4% on 14, CCSD(T) 1.2% on 14.", "On 16 measured thresholds of dissociative ionisation (of halomethanes, three hydrides and three carbonyls), ωB97M-V is off by a mean of 0.25 eV (2.1%), which passes the limit of 3% that was set beforehand, as do its trends. It had no case like this one, so this counts as unchecked.", "Vertical affinities and the other thresholds have no check of their own."], "check_of_the_search": "120 of these molecules, of up to 25 atoms, were drawn at random and calculated again from other starts, with twice the search. Of 63 main-group ones, 59 kept their ionisation energies and adiabatic affinity within 0.05 eV (about 0.5% of an ionisation energy), and in 1 a value changed by over 0.2 eV or only one search found the ion. Of 57 with a transition metal, 54 kept their ionisation energies and adiabatic affinity within 0.05 eV (about 0.5% of an ionisation energy), and in none a value changed by over 0.2 eV or only one search found the ion.", "check_in_a_second_code": "Psi4 1.11 repeated ωB97M-V's single points for 56 small molecules drawn at random, from its own first guess and with no search for the electronic state. Of 99 adiabatic ionisation energies and affinities, 88 agree within 0.02 eV (about 0.2% of an ionisation energy, or 1% of an affinity), and 9 differ by over 0.1 eV. In 8 of those Psi4's total energies are the higher, as they would be if it stopped in a higher state. The median difference is 0.3 meV. ", "doubts": ["ωB97X-D3(BJ)'s bonds from iodine to heavy atoms are often 1 to 2% shorter than PBE0-D3(BJ)'s, and probably too short and stiff. We estimate that this lowers every method's vertical affinity and detachment energy by about 0.05 eV for each iodine, and by up to 0.3 eV (10 to 17%) in SnI4.", "Some of these results are doubtful; see the notes after them."], "ionisation": {"vertical_ionisation_energy": {"eV": {"ωB97M-V": 9.17, "PBE0-D3(BJ)": 8.89, "r²SCAN-D4": 8.53, "B2GP-PLYP-D3(BJ)": 8.46, "CCSD(T)": 8.65}, "agreement": "They agree on its sign, and span 0.71 eV (8% of ωB97M-V's).", "of_which_eV": {"spin–orbit": -0.03}}, "adiabatic_ionisation_energy": {"eV": {"ωB97M-V": 8.97, "PBE0-D3(BJ)": 8.71, "r²SCAN-D4": 8.41, "B2GP-PLYP-D3(BJ)": 8.35, "CCSD(T)": 8.52}, "agreement": "They agree on its sign, and span 0.62 eV (7% of ωB97M-V's).", "of_which_eV": {"zero-point": 0.02, "spin–orbit": -0.02}}, "the_ion's_relaxation_from_the_neutral's_structure_in_ωB97M-V_eV": -0.23, "the_orbital_that_is_emptied_in_ωB97M-V": {"percent_on": {"Ti 3d": 81, "Ti 4s": 9, "beyond the free atoms' filled and partly filled shells": 6}, "rms_radius_Å": 1.1, "without_that_electron_it_is_a": "singlet"}}, "attachment": {"vertical_electron_affinity": {"eV": {"ωB97M-V": 1.98, "PBE0-D3(BJ)": 1.87, "r²SCAN-D4": 1.69, "B2GP-PLYP-D3(BJ)": 1.76, "CCSD(T)": 1.8}, "agreement": "They agree on its sign, and span 0.29 eV (15% of ωB97M-V's).", "of_which_eV": {"spin–orbit": -0.01}}, "adiabatic_electron_affinity": {"eV": {"ωB97M-V": 2.43, "PBE0-D3(BJ)": 2.25, "r²SCAN-D4": 2.05, "B2GP-PLYP-D3(BJ)": 2.18, "CCSD(T)": 2.18}, "agreement": "They agree on its sign, and span 0.38 eV (16% of ωB97M-V's).", "of_which_eV": {"zero-point": 0.02, "spin–orbit": -0.01}}, "anion's_vertical_detachment_energy": {"eV": {"ωB97M-V": 2.79, "PBE0-D3(BJ)": 2.61, "r²SCAN-D4": 2.38, "B2GP-PLYP-D3(BJ)": 2.54, "CCSD(T)": 2.56}, "agreement": "They agree on its sign, and span 0.41 eV (15% of ωB97M-V's).", "of_which_eV": {"spin–orbit": -0.02}}, "the_ion's_relaxation_from_the_neutral's_structure_in_ωB97M-V_eV": -0.43, "the_extra_electron's_orbital_in_the_relaxed_anion_in_ωB97M-V": {"percent_on": {"Ti 3d": 84, "I 5p": 7, "beyond the free atoms' filled and partly filled shells": 6}, "rms_radius_Å": 1.3, "without_that_electron_it_is_a": "doublet"}}, "breaking": {"a_threshold_is": "The least energy that an electron has to bring, for two parts at rest in their lowest forms. An ion can appear later than that, since no barrier or rate of breaking is calculated, and attachment happens only at the molecule's resonances, which aren't calculated either. A negative threshold means that the step gives out energy. To break a bond into neutrals or an ion pair, an electron usually has to excite the molecule first, which can take several eV more than the energy given. Only the breaks that are listed were calculated, and another, such as one within a ligand or the loss of H2 or HX, may need less.", "breaks": [{"parts": [{"species": "TiClI", "name": "chloroiodotitanium", "spins": {"TiClI": "triplet", "TiClI⁺": "doublet", "TiClI⁻": "quartet"}, "in_ωB97M-V_eV": {"adiabatic ionisation energy": 8.08, "adiabatic electron affinity": 1.46}}, {"species": "Cl", "name": "chlorine atom", "spins": {"Cl": "doublet", "Cl⁺": "triplet", "Cl⁻": "singlet"}, "in_ωB97M-V_eV": {"adiabatic ionisation energy": 12.99, "adiabatic electron affinity": 3.59}}], "thresholds": [{"bond dissociation energy at 0 K": "TiCl2I → TiClI + Cl", "eV": {"ωB97M-V": 4.3, "PBE0-D3(BJ)": 4.4, "r²SCAN-D4": 4.64, "B2GP-PLYP-D3(BJ)": 4.44, "CCSD(T)": 4.5}, "agreement": "They agree on its sign, and span 0.34 eV (8% of ωB97M-V's).", "of_which_eV": {"zero-point": -0.05, "spin–orbit": -0.04}}, {"dissociative ionisation": "e⁻ + TiCl2I → TiClI⁺ + Cl + 2 e⁻", "eV": {"ωB97M-V": 12.38, "PBE0-D3(BJ)": 12.33, "r²SCAN-D4": 12.4, "B2GP-PLYP-D3(BJ)": 12.34, "CCSD(T)": 12.43}, "agreement": "They agree on its sign, and span 0.10 eV (1% of ωB97M-V's).", "of_which_eV": {"zero-point": -0.03, "spin–orbit": -0.06}, "dissociation_energy_of_TiCl2I⁺_into_these_in_ωB97M-V_eV": 3.41}, {"dissociative ionisation": "e⁻ + TiCl2I → TiClI + Cl⁺ + 2 e⁻", "eV": {"ωB97M-V": 17.28, "PBE0-D3(BJ)": 17.38, "r²SCAN-D4": 17.67, "B2GP-PLYP-D3(BJ)": 17.32, "CCSD(T)": 17.4}, "agreement": "They agree on its sign, and span 0.39 eV (2% of ωB97M-V's).", "of_which_eV": {"zero-point": -0.05, "spin–orbit": -0.01}, "dissociation_energy_of_TiCl2I⁺_into_these_in_ωB97M-V_eV": 8.32}, {"dissociative attachment": "e⁻ + TiCl2I → TiClI⁻ + Cl", "eV": {"ωB97M-V": 2.84, "PBE0-D3(BJ)": 2.87, "r²SCAN-D4": 3.06, "B2GP-PLYP-D3(BJ)": 3.05, "CCSD(T)": 3.16}, "agreement": "They agree on its sign, and span 0.32 eV (11% of ωB97M-V's).", "of_which_eV": {"zero-point": -0.06, "spin–orbit": -0.03}, "dissociation_energy_of_TiCl2I⁻_into_these_in_ωB97M-V_eV": 5.28}, {"dissociative attachment": "e⁻ + TiCl2I → TiClI + Cl⁻", "eV": {"ωB97M-V": 0.71, "PBE0-D3(BJ)": 0.88, "r²SCAN-D4": 1.07, "B2GP-PLYP-D3(BJ)": 0.93, "CCSD(T)": 0.98}, "agreement": "They agree on its sign, and span 0.36 eV (51% of ωB97M-V's).", "of_which_eV": {"zero-point": -0.05, "spin–orbit": 0.0}, "dissociation_energy_of_TiCl2I⁻_into_these_in_ωB97M-V_eV": 3.15}, {"ion pair": "e⁻ + TiCl2I → TiClI⁺ + Cl⁻ + e⁻", "eV": {"ωB97M-V": 8.79, "PBE0-D3(BJ)": 8.81, "r²SCAN-D4": 8.83, "B2GP-PLYP-D3(BJ)": 8.84, "CCSD(T)": 8.91}, "agreement": "They agree on its sign, and span 0.12 eV (1% of ωB97M-V's).", "of_which_eV": {"zero-point": -0.03, "spin–orbit": -0.02}}]}, {"parts": [{"species": "TiCl2", "name": "titanium dichloride", "spins": {"TiCl2": "triplet"}, "notes": ["Its ions weren't calculated here."]}, {"species": "I", "name": "iodine atom", "spins": {"I": "doublet", "I⁺": "triplet", "I⁻": "singlet"}, "in_ωB97M-V_eV": {"adiabatic ionisation energy": 10.32, "adiabatic electron affinity": 2.92}}], "thresholds": [{"bond dissociation energy at 0 K": "TiCl2I → TiCl2 + I", "eV": {"ωB97M-V": 2.8, "PBE0-D3(BJ)": 3.04, "r²SCAN-D4": 3.23, "B2GP-PLYP-D3(BJ)": 3.08, "CCSD(T)": 3.05}, "agreement": "They agree on its sign, and span 0.43 eV (15% of ωB97M-V's).", "of_which_eV": {"zero-point": -0.04, "spin–orbit": -0.28}}, {"dissociative ionisation": "e⁻ + TiCl2I → TiCl2 + I⁺ + 2 e⁻", "eV": {"ωB97M-V": 13.13, "PBE0-D3(BJ)": 13.4, "r²SCAN-D4": 13.61, "B2GP-PLYP-D3(BJ)": 13.34, "CCSD(T)": 13.3}, "agreement": "They agree on its sign, and span 0.48 eV (4% of ωB97M-V's).", "of_which_eV": {"zero-point": -0.04, "spin–orbit": -0.49}, "dissociation_energy_of_TiCl2I⁺_into_these_in_ωB97M-V_eV": 4.16}, {"dissociative attachment": "e⁻ + TiCl2I → TiCl2 + I⁻", "eV": {"ωB97M-V": -0.12, "PBE0-D3(BJ)": 0.07, "r²SCAN-D4": 0.22, "B2GP-PLYP-D3(BJ)": 0.16, "CCSD(T)": 0.11}, "agreement": "They disagree on its sign, and span 0.34 eV (283% of ωB97M-V's).", "of_which_eV": {"zero-point": -0.04, "spin–orbit": 0.02}, "dissociation_energy_of_TiCl2I⁻_into_these_in_ωB97M-V_eV": 2.31}]}], "notes": ["Some or all of the channels that give an ion of TiCl2 are missing here, and they may need much less than those given."]}, "structures": [{"species": "TiCl2I", "spin": "doublet", "⟨S²⟩_in_ωB97M-V": 0.75, "in_ωB97X-D3(BJ)": {"parts": [{"part": "Ti", "count": 1, "Hirshfeld_charge_e": 0.42, "Hirshfeld_spin": 1.01}, {"part": "Cl", "count": 2, "distances_Å": {"Ti–Cl": 2.187}, "Hirshfeld_charge_e": -0.16, "Hirshfeld_spin": 0.0}, {"part": "I", "count": 1, "distances_Å": {"Ti–I": 2.529}, "Hirshfeld_charge_e": -0.1, "Hirshfeld_spin": -0.01}], "angles_degrees": {"Cl–Ti–Cl": [121], "Cl–Ti–I": [119]}, "zero_point_energy_eV": 0.092, "harmonic_wavenumbers_cm⁻¹": "74 78 88 272 456 512", "atoms_Å": "Ti 0.000 0.000 0.000; Cl 1.002 -1.304 -1.442; Cl -0.013 2.172 -0.253; I -1.171 -1.022 1.995"}}, {"species": "TiCl2I⁺", "spin": "singlet", "spins_relaxed": ["singlet", "triplet"], "starts_relaxed": {"by the learned potential": 40, "by DFT": 10}, "in_ωB97X-D3(BJ)": {"parts": [{"part": "Ti", "count": 1, "Hirshfeld_charge_e": 0.69}, {"part": "Cl", "count": 2, "distances_Å": {"Ti–Cl": 2.101}, "Hirshfeld_charge_e": 0.04}, {"part": "I", "count": 1, "distances_Å": {"Ti–I": 2.422}, "Hirshfeld_charge_e": 0.23}], "angles_degrees": {"Cl–Ti–Cl": [113], "Cl–Ti–I": [112]}, "zero_point_energy_eV": 0.11, "harmonic_wavenumbers_cm⁻¹": "88 103 120 353 532 582", "atoms_Å": "Ti 0.000 0.000 0.000; Cl 0.402 -1.239 -1.648; Cl -0.521 1.962 -0.539; I -1.637 -0.987 1.488"}}, {"species": "TiCl2I⁻", "spin": "triplet", "⟨S²⟩_in_ωB97M-V": 2.0, "spins_relaxed": ["singlet", "triplet"], "electronic_energies_of_other_low_spins_over_this_one_eV": {"singlet": {"ωB97M-V": 0.31, "PBE0-D3(BJ)": 0.32, "r²SCAN-D4": 0.28, "B2GP-PLYP-D3(BJ)": 0.33, "note": "This is a mixture of spins (⟨S²⟩ is 0.93 in ωB97M-V), so the pure singlet's gap may differ much. It's probably about twice as large."}}, "starts_relaxed": {"by the learned potential": 40, "by DFT": 16}, "in_ωB97X-D3(BJ)": {"parts": [{"part": "Ti", "count": 1, "Hirshfeld_charge_e": 0.14, "Hirshfeld_spin": 1.88}, {"part": "Cl", "count": 2, "distances_Å": {"Ti–Cl": 2.323}, "Hirshfeld_charge_e": -0.36, "Hirshfeld_spin": 0.02}, {"part": "I", "count": 1, "distances_Å": {"Ti–I": 2.702}, "Hirshfeld_charge_e": -0.4, "Hirshfeld_spin": 0.06}], "angles_degrees": {"Cl–Ti–Cl": [125], "Cl–Ti–I": [113, 122]}, "zero_point_energy_eV": 0.071, "harmonic_wavenumbers_cm⁻¹": "57 73 90 207 331 393", "atoms_Å": "Ti 0.000 0.000 0.000; Cl 1.159 -1.384 -1.462; Cl 0.003 2.330 -0.098; I -1.507 -0.989 2.014"}}], "notes_on_the_results": {"doubts": ["ωB97M-V is 0.52 eV from CCSD(T) for the vertical ionisation energy (and over 0.35 eV for the adiabatic ionisation energy), so the main value is unsure.", "CCSD(T) is unsure, since its triples move it by 0.91 eV for the vertical ionisation energy (and over 0.6 eV for the adiabatic ionisation energy).", "The spin–orbit shift, which is only rough for a transition metal's ions, is 0.49 eV for e⁻ + TiCl2I → TiCl2 + I⁺ + 2 e⁻.", "The methods disagree on the spin of TiClI⁻: the doublet is lower in ωB97M-V, by up to 0.04 eV. The relaxed TiClI⁻ is taken as the quartet in every method."]}, "run_times": ["ωB97X-D3(BJ) relaxations of a neutral species, with its vibrations, and its single points in four functionals and with spin–orbit coupling, and its ions at that structure, its Hartree–Fock orbitals and its dipole in small fields, in PySCF, 4 runs (1 to 4 atoms): 20 to 858 s each on 4 vCPUs (AMD EPYC).", "CCSD(T) in a quadruple-zeta basis, in PySCF, 6 runs (4 atoms): 124 to 1,029 s each on 16 vCPUs (AMD EPYC, Intel Xeon).", "search over the ions' shapes, conformers and spins, with the learned potential OrbMol-v2, 2 runs (3 to 4 atoms): 18 to 21 s each on 4 vCPUs (AMD EPYC).", "ωB97X-D3(BJ) relaxations of a cation, with its vibrations, and its single points in four functionals and with spin–orbit coupling, in PySCF, 4 runs (1 to 4 atoms): 14 to 1,003 s each on 4 vCPUs (AMD EPYC).", "ωB97X-D3(BJ) relaxations of an anion, with its vibrations, and its single points in four functionals and with spin–orbit coupling, in PySCF, 4 runs (1 to 4 atoms): 13 to 1,806 s each on 4 vCPUs (AMD EPYC).", "search over shapes, conformers and spins, with the learned potential OrbMol-v2 (3 atoms): 11 s on 4 vCPUs (AMD EPYC).", "CCSD(T) in a quadruple-zeta basis, in PySCF, 4 runs (3 atoms): 235 to 860 s each on 8 vCPUs (AMD EPYC, Intel Xeon).", "CCSD(T) in a quadruple-zeta basis, in PySCF, 6 runs (1 atoms): 6 to 45 s each on 4 vCPUs (AMD EPYC).", "ωB97X-D3(BJ) relaxations of a neutral species, with its vibrations, and its single points in four functionals and with spin–orbit coupling, in PySCF (3 atoms): 227 s on 4 vCPUs (AMD EPYC)."]}